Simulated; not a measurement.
{"formula": "Ag5Au12Ga2", "space_group": "C2/m", "property": "electric field gradients and quadrupole couplings", "method": {"name": "r²SCAN", "program": "dft", "known_error": "These runs use's own PAW data, which differ from the ground state's."}, "notes": ["The gradients are for atoms at rest. Vzz is the tensor's principal value of largest size. A coupling is the size of eQVzz/h, for the isotope's tabulated quadrupole moment Q (Stone, IAEA, INDC(NDS)-0833, 2021). A site's number counts its element's sites in the structure's order.", "Spin–orbit coupling is left out, which can move the gradients at and beside Au. In our tests it moved some heavy elements' by next to nothing, and Bi's in Bi₂Se₃ by over half."], "caution": "Some of these results are doubtful; see the notes after them.", "structure": {"cell": {"a": 13.368, "b": 9.151, "c": 5.523, "beta": 97.01}, "sites": [["Ag", "2a", 0, 0, 0], ["Ag", "4i", 0.2237, 0, 0.0385], ["Ag", "4i", 0.3143, 0, 0.586], ["Au", "4i", 0.103, 0, 0.4729], ["Au", "4i", 0.4549, 0, 0.2322], ["Au", "8j", 0.0998, 0.2656, 0.1283], ["Au", "8j", 0.1916, 0.2484, 0.708], ["Ga", "4h", 0, 0.2538, 0.5]], "relaxed_in": "r²SCAN", "starting_structure": "a calculated one from the Alexandria database"}, "values": {"sites": {"Ag1": {"Vzz_1e21_V_per_m2": 6.79, "asymmetry": 0.32}, "Ag2": {"Vzz_1e21_V_per_m2": -3.72, "asymmetry": 0.59}, "Ag3": {"Vzz_1e21_V_per_m2": 2.74, "asymmetry": 0.81}, "Au1": {"Vzz_1e21_V_per_m2": 10.7, "asymmetry": 0.3, "Vzz_axis": "at 75° to its shortest bond (to Ga)", "isotope": "197Au", "quadrupole_coupling_size_MHz": 142, "highest_NQR_line_MHz": 71.8}, "Au2": {"Vzz_1e21_V_per_m2": 5.55, "asymmetry": 0.46, "Vzz_axis": "at 59° to its shortest bond (to Ga)", "isotope": "197Au", "quadrupole_coupling_size_MHz": 73.4, "highest_NQR_line_MHz": 38.0}, "Au3": {"Vzz_1e21_V_per_m2": 6.0, "asymmetry": 0.96, "Vzz_axis": "towards a neighbouring Ag", "isotope": "197Au", "quadrupole_coupling_size_MHz": 79.3, "highest_NQR_line_MHz": 45.3}, "Au4": {"Vzz_1e21_V_per_m2": -4.67, "asymmetry": 0.28, "Vzz_axis": "at 84° to its shortest bond (to Ga)", "isotope": "197Au", "quadrupole_coupling_size_MHz": 61.8, "highest_NQR_line_MHz": 31.3}, "Ga": {"Vzz_1e21_V_per_m2": -4.05, "asymmetry": 0.5, "isotope": "69Ga", "quadrupole_coupling_size_MHz": 16.7, "highest_NQR_line_MHz": 8.71}}}, "ground_state": {"method": "r²SCAN", "program": "dft", "energy_above_hull_meV_per_atom": 34, "magnetic_order": "none"}, "notes_on_the_results": {"notes": ["At Au4, a coarser mesh of k-points changes the gradient by 7%.", "By Löwdin's projections in the DFT code, Au1's d orbitals hold 9.73 electrons, and dxy + dx²−y² − (dxz + dyz)/2 − dz² is −0.05, with z along the axis of Vzz; Au2's d orbitals hold 9.74 electrons, and dxy + dx²−y² − (dxz + dyz)/2 − dz² is −0.02, with z along the axis of Vzz; Au3's d orbitals hold 9.74 electrons, and dxy + dx²−y² − (dxz + dyz)/2 − dz² is −0.04, with z along the axis of Vzz. These counts move charge from anions to cations, so they compare only between sites with like neighbours, and to about 0.03 electron. A positive imbalance makes Vzz more positive, but uneven p orbitals, which aren't counted, often outweigh it.", "The gradient at Au1, Au2, Au3 and Au4 is less sure than the known error says. Those of linear gold(I) were 11 to 38% too small, and those of square-planar gold(III) up to 1.9 mm/s off, most of all where the measured one is near zero.", "At Ag1, Ag2, Ag3 and Ga, a coarser mesh of k-points may change the gradient by up to a quarter, or by 0.04 × 10²¹ V/m² where it is small.", "Where the asymmetry is near 1, Vzz's sign and axis say little."]}, "run_times": {"this_property": ["r²SCAN single point with electric field gradients (19 atoms, 588 k-points): 42 s on 16 vCPUs (Intel Xeon).", "r²SCAN single point with electric field gradients on a coarser k-mesh as a check (19 atoms, 288 k-points): 28 s on 16 vCPUs (Intel Xeon).", "r²SCAN single point (19 atoms, 288 k-points): 1.7 min on 16 vCPUs (Intel Xeon).", "Together these used 46 vCPU-minutes."]}}